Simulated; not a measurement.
{"formula": "Cs3CeAc3S8", "space_group": "R-3m", "property": "spin–orbit splittings at the band edges", "method": {"name": "r²SCAN with spin–orbit coupling", "program": "dft", "known_error": "In our tests on 11 semiconductors with no atom heavier than tellurium, r²SCAN's split-off energies were typically 5% under the measured ones (in Carrier and Wei, arXiv:cond-mat/0403409), while its gaps are usually too narrow, and its spin splittings have had only one test against measurement (Sakano et al., arXiv:1205.3005)."}, "notes": ["The bands, and so the gap, were made self-consistent with spin–orbit coupling, with no atom moved.", "The crystal has an inversion, which with time reversal keeps every level twofold, so no band's spins are split.", "Coordinates of k are in the reciprocal axes of the conventional cell.", "The remaining notes are on the crystal's structure and ground state.", "r²SCAN leaves the 4f electron of trivalent Ce at the Fermi level, which can make an insulator a metal. A partly filled 4f shell has several states in r²SCAN, and a calculation can end in one that is up to 0.1 eV per atom above the lowest.", "The gap in r²SCAN+rVV10 is typically 20 to 30% too narrow, by our tests.", "With spin–orbit coupling a gap in r²SCAN+rVV10 is usually too narrow, so it needn't be nearer the real one than the gap without."], "caution": "The crystal's structure or ground state is in some doubt; see the notes after the results.", "structure": {"cell": {"a": 8.734, "c": 24.371}, "sites": [["Cs", "9d", 0.5, 0, 0.5], ["Ce", "3a", 0, 0, 0], ["Ac", "9e", 0.5, 0, 0], ["S", "6c", 0, 0, 0.2685], ["S", "18h", 0.1546, 0.8454, 0.0604]], "relaxed_in": "r²SCAN+rVV10", "starting_structure": "a calculated one from the Alexandria database"}, "values": {"r²SCAN_gap_without_the_coupling_eV": 1.49, "r²SCAN_gap_with_the_coupling_eV": 1.39, "valence_top_at": "zone-boundary point k = (0, 0.5, 1)", "conduction_bottom_at": "zone-boundary point k = (0, 0.5, 1)", "valence_spin_splitting_meV": 0, "valence_spin_splitting_coefficient_α_eV_Å": 0, "conduction_spin_splitting_meV": 0, "conduction_spin_splitting_coefficient_α_eV_Å": 0}, "ground_state": {"method": "r²SCAN+rVV10", "program": "dft", "energy_above_hull_meV_per_atom": 42, "magnetic_order": "none"}, "notes_on_the_results": {"notes": ["Without the coupling, neither edge is a threefold level that lies clear of the other bands, so no split-off energy is given.", "The remaining notes are on the crystal's structure and ground state.", "Its Ce comes out tetravalent, with no moment, which is doubtful in a compound without N, O, F or Cl: in our tests Ce was trivalent in all 30 such compounds that had a gap and a measured structure, though most of their formulas ask for that. So the real crystal, if it exists, may have moments on Ce, and then a narrower gap or none, whatever the method's usual error."]}, "run_times": {"this_property": ["r²SCAN single point, 2 runs (15 atoms): 30 s (25 k-points) and 56 s (108 k-points) on 4 vCPUs (Intel Xeon).", "r²SCAN single point with band energies (15 atoms, 25 k-points, bands at 29 k-points): 14 s on 16 vCPUs (Intel Xeon).", "r²SCAN single point with band energies (15 atoms, 25 k-points, bands at 17 k-points): 51 s on 4 vCPUs (Intel Xeon).", "r²SCAN+SOC single point with band energies (15 atoms, 25 k-points, with a search for the band edges over many further k-points): 7.9 min on 16 vCPUs (Intel Xeon).", "Together these used 2.3 vCPU-hours."]}}